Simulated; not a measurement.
{"formula": "LiPaNS", "space_group": "R-3m", "property": "electric field gradients and quadrupole couplings", "method": {"name": "r²SCAN", "program": "dft", "known_error": "In our tests on 74 crystals, none a known magnet or with a U, 83 quadrupole couplings lay typically 10% from the measured ones, but small ones can be far off, and in four salts with nearly degenerate d orbitals Fe's Mössbauer splittings were mostly 1.6 to 3 times too large."}, "notes": ["The gradients are for atoms at rest. Vzz is the tensor's principal value of largest size. A coupling is the size of eQVzz/h, for the isotope's tabulated quadrupole moment Q (Stone, IAEA, INDC(NDS)-0833, 2021).", "Spin–orbit coupling is left out, which can move the gradients at and beside Pa. In our tests it moved some heavy elements' by next to nothing, and Bi's in Bi₂Se₃ by over half.", "The gradients are those of the magnetic state, whose order, uneven filling of the orbitals or slight distortion can give a site a gradient or an asymmetry that the structure's symmetry forbids. Where it makes a site's atoms differ, the largest is given. An NQR line leaves out the hyperfine field of that order, which would split it.", "The remaining notes are on the crystal's structure and ground state.", "Few compounds of Pa have been made, so a missing competing phase is likelier than usual.", "A partly filled 5f shell has several states in r²SCAN, and a calculation can end in one that is up to 0.1 eV per atom above the lowest, with another gap and another ranking of the magnetic orders.", "r²SCAN puts the filled 5f levels of protactinium too high and the empty ones too low, so the real gap may be much wider than r²SCAN's.", "r²SCAN can choose the wrong magnetic order, or give one to a crystal that really has none."], "caution": "The crystal's structure or ground state is in some doubt; see the notes after the results.", "structure": {"cell": {"a": 3.895, "c": 30.383}, "sites": [["Li", "6c", 0, 0, 0.1944], ["Pa", "6c", 0, 0, 0.3793], ["N", "6c", 0, 0, 0.305], ["S", "6c", 0, 0, 0.1121]], "relaxed_in": "r²SCAN", "starting_structure": "a calculated one from the Alexandria database"}, "values": {"sites": {"Li": {"Vzz_1e21_V_per_m2": 0.021, "asymmetry": 0.0, "isotope": "7Li", "quadrupole_coupling_size_MHz": 0.021, "highest_NQR_line_MHz": 0.01}, "Pa": {"Vzz_1e21_V_per_m2": null}, "N": {"Vzz_1e21_V_per_m2": -0.057, "asymmetry": 0.0, "Vzz_axis": "along c (towards a neighbouring Pa)", "isotope": "14N", "quadrupole_coupling_size_MHz": 0.028, "highest_NQR_line_MHz": 0.021}, "S": {"Vzz_1e21_V_per_m2": 0.88, "asymmetry": 0.0, "isotope": "33S", "quadrupole_coupling_size_MHz": 1.47, "highest_NQR_line_MHz": 0.736}}}, "ground_state": {"method": "r²SCAN", "program": "dft", "energy_above_hull_meV_per_atom": 28, "magnetic_order": "antiferromagnetic"}, "notes_on_the_results": {"notes": ["In 10²¹ V/m², Vzz comes out as +19.5 (asymmetry 0.00) at Pa. That isn't given as a value, since the f shell may be partly filled, and this calculation can't be relied on for which of its orbitals are filled.", "By Löwdin's projections, N's p orbital along the axis of Vzz holds 1.32 electrons, and the two across it 1.32 each on average. These counts move charge from anions to cations, so they compare only between sites with like neighbours, and to about 0.03 electron. In our tests an imbalance of under 0.2 electron followed the gradient poorly.", "The remaining notes are on the crystal's structure and ground state.", "The ground state's moments on protactinium are the spins alone, without the orbital moments that spin–orbit coupling brings. The real moments on protactinium, and their order, may be quite different, or they may vanish."]}, "run_times": {"this_property": ["r²SCAN single point with electric field gradients (8 atoms, 432 k-points, spin-polarised): 95 s on 4 vCPUs (Intel Xeon).", "r²SCAN single point (8 atoms, 432 k-points, spin-polarised): 87 s on 4 vCPUs (Intel Xeon).", "Together these used 12 vCPU-minutes."]}}